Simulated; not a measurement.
{"step": "CCO* → C2* + O*", "face": "W(110)", "about": "Part of a network of reactions for the thermal atomic layer deposition of W on itself. The slab was cut from the crystal at rev-vdW-DF2's lattice (a = 3.172 Å), and is 6.7 Å thick, with its lowest 50% of atoms held. In rev-vdW-DF2's tests of this slab with Cl, CO and an adatom, a finer k-mesh than the energies' moved an energy of adsorption by up to 0.04 eV (2.1%), a wider cell (where the site was the same) by 0.010 eV (0.5%), and more held layers by 0.02 eV (0.8%), where the percentages are of those energies' mean size.", "method": "Plane-wave PAW DFT in our DFT code. rev-vdW-DF2 made the structures and vibrations, from starts that learned potentials proposed, and r²SCAN+rVV10, optB88-vdW and RPBE are single points on those structures. optB88-vdW is close kin to rev-vdW-DF2, so their agreement shows little, and RPBE has no dispersion, so it binds large fragments too weakly. A star marks what is adsorbed. Each fragment is alone in its cell on a clean face, where a film that grows is crowded and rough. Energies are electronic, with no zero-point energy unless they say so. The slab is W64, with its lowest 32 atoms held, in a cell of 1.14 nm² by 22.5 Å, with a dipole correction. Its k-mesh is 3×3 for structures and 3×3 for energies, which are extrapolated from a Gaussian smearing of 0.2 eV. Each energy had a search for lower electronic states. rev-vdW-DF2's also tested for a magnet, and the other methods have spin only where it found one. Wavenumbers are with the slab held still, so by the reduced mass the stretch of a bond to one of its atoms is too low, by up to about half where that atom is much the lighter. Reactants and products are each at their lowest found, and apart, from runs that aren't among those timed here. Atoms count as bonded within 1.22 times the sum of their covalent radii plus 0.1 Å, and hollows of different stacking aren't told apart.", "search": "The learned potential PET-MAD began 18 scans and 40 guesses with the bonds half made, and refined the lowest, which it also tried at 24 other places. Another learned potential climbed from 32 copies of the lowest tops. DFT tried 2 of the lowest paths, and a lower one may exist. Moves between sites and conformers are taken to be faster than the step. One calculator jumped between all these structures, which is the likely cause of any warning on its trajectory's energy.", "known_errors": ["Against 15 barriers of small molecules on Ru, Rh, Ir and NiAl, derived from measurements (three are those of functionals that match molecular beams, one of them RPBE), the mean absolute error was 0.41 eV (46% of the mean size) in rev-vdW-DF2, 0.50 (55%) in r²SCAN+rVV10, 0.35 (39%) in optB88-vdW and 0.16 (18%) in RPBE. On average rev-vdW-DF2 put the 7 from the gas 0.56 eV (77%) too low, the 5 splittings on the surface 0.29 eV (31%) too low and the 3 recombinations 0.28 eV (22%) too high. In rev-vdW-DF2, 29 differences between them of over 0.2 eV (0.87 on average) were 58% off, and 86% had the right sign. So rev-vdW-DF2 missed our pass mark (0.2 eV and 25%, with differences under 50% off and 85% right in sign). RPBE met it. Trends between faces are barely tested. No measured case had a halogen, a precursor or a large ligand, or was on Mo or a silicide.", "No measured case had B, Si, P, a bare cluster or a C–C scission, and the error in an energy of formation grows with each atom.", "A random 162 steps were searched again on PET-MAD alone, about three times as hard and from another seed. In rev-vdW-DF2 its top was over 0.1 eV lower (about 14% of a typical barrier) in 24, and that much higher in 11. Only 10 of the lower ones were converged saddles that lead to the products, and those were at most 0.5 eV lower.", "As a test of the program alone, VASP made r²SCAN+rVV10 single points on the same structures for 1099 steps of smaller fragments without spin. Its barriers differed from our DFT code's by a mean 0.004 eV (0.6% of their mean size), and by at most 0.03."], "outcome": "The top is a saddle that was converged on DFT's forces, with a negative curvature along its mode. DFT relaxations from its two sides gave the structures before and after it. Those could stop at 0.05 eV/Å, so either may be a shelf and no true minimum.", "top_above_the_reactants_eV": {"rev-vdW-DF2": 0.6, "r²SCAN+rVV10": 0.64, "optB88-vdW": 0.58, "RPBE": 0.75, "range": "0.17 eV, 26% of their mean size (0.06 eV without RPBE)"}, "reaction_energy_eV": {"rev-vdW-DF2": -2.29, "r²SCAN+rVV10": -2.57, "optB88-vdW": -2.31, "RPBE": -2.12, "range": "0.45 eV, 19% of their mean size (0.28 eV without RPBE)", "signs": "agree"}, "rates": {"about": "By transition-state theory, at kT/h over the highest in free energy of the top and the two sides, with no tunnelling, diffusion or count of equivalent paths. Where two fragments meet, a constant is per site, and is to be multiplied by both coverages. The adsorbate's atoms vibrate harmonically on a rigid slab, with imaginary modes and those under 50 cm⁻¹ raised to that, which understates the entropy of what is loosely bound.", "°C": [200, 300, 400], "forward": {"rev-vdW-DF2_zero_point_change_to_the_top_eV": -0.04, "rev-vdW-DF2_prefactor_over_the_top_at_300_°C_per_s": "3.9e+12", "log10_rate_constant_per_s": {"rev-vdW-DF2": [6.6, 7.6, 8.4], "r²SCAN+rVV10": [6.2, 7.3, 8.1], "optB88-vdW": [6.7, 7.8, 8.5], "RPBE": [4.9, 6.3, 7.2], "range": [1.8, 1.5, 1.3], "range_without_RPBE": [0.5, 0.5, 0.4]}}, "backward": {"rev-vdW-DF2_zero_point_change_to_the_top_eV": -0.04, "rev-vdW-DF2_prefactor_over_the_top_at_300_°C_per_s": "1.1e+13", "log10_rate_constant_per_s": {"rev-vdW-DF2": [-17.4, -12.1, -8.3], "r²SCAN+rVV10": [-20.7, -14.8, -10.6], "optB88-vdW": [-17.4, -12.1, -8.3], "RPBE": [-17.2, -11.9, -8.1], "range": [3.5, 2.9, 2.5], "range_without_RPBE": [3.3, 2.7, 2.3]}}}, "in_rev-vdW-DF2": {"apart": {"CCO*": "C to 3 W (×2); O to 1 W", "C2*": "C to 3 W (×2)", "O*": "O to 3 W"}, "along_the_path": {"before": {"eV_against_the_top_on_the_structures_mesh": -0.02, "parting_C2–O3_Å": 1.46, "bonded": "C to 3 W; C to 2 W; O to 2 W"}, "top": {"eV_against_the_top_on_the_structures_mesh": 0.0, "parting_C2–O3_Å": 1.58, "bonded": "C to 3 W (×2); O to 2 W"}, "after": {"eV_against_the_top_on_the_structures_mesh": -2.71, "parting_C2–O3_Å": 3.24, "bonded": "C to 3 W (×2); O to 3 W"}}, "at_the_top": {"bonds_to_the_slab_Å": {"C1–W(s)": [2.12, 2.18, 2.19], "C2–W(s)": [2.11, 2.18, 2.68], "O3–W(s)": [2.04, 2.28]}, "own_bonds_Å": {"C1–C2": 1.41, "C2–O3": 1.58}, "bader_charge_e": -1.97, "bader_charges_e": {"C1": -0.83, "C2": -0.23, "O3": -0.91}, "work_function_eV": {"clean": 5.02, "with_it": 5.2}, "d_band_centre_of_the_bonded_atoms_when_clean_eV": 0.0, "largest_move_of_a_slab_atom_Å": 0.17, "wavenumbers_cm-1": "320i 203 272 411 496 544 576 654 1153", "structure_Å": "C1 0.00 0.00 1.33; C2 0.88 -1.10 1.49; O3 0.15 -2.48 1.67; W(s) 1.38 1.09 0.03; W(s) -0.64 -1.61 0.01; W(s) -1.40 1.02 0.12; W(s) 2.35 -1.55 0.05; W(s) 0.47 -4.11 0.11"}}, "run_times": ["a search for a fragment's poses with the learned potential PET-MAD (67 atoms): 325 s on 16 vCPUs (Intel Xeon).", "a search for a step's saddles with the learned potential PET-MAD (67 atoms): 596 s on 16 vCPUs (Intel Xeon).", "rev-vdW-DF2 search for a saddle and its ends in our DFT code, with the learned potential PET-MAD choosing the steps (67 atoms): 953 s on 16 vCPUs (AMD EPYC).", "rev-vdW-DF2 relaxation of a slab in our DFT code (64 atoms): 78 s on 16 vCPUs (Intel Xeon).", "rev-vdW-DF2 single point on a slab in our DFT code, with a search for lower electronic states, 3 runs (64 to 67 atoms): 35 to 818 s each on 16 vCPUs (AMD EPYC, Intel Xeon).", "r²SCAN+rVV10 single point on a slab in our DFT code, with a search for lower electronic states, 2 runs (64 to 67 atoms): 153 to 196 s each on 16 vCPUs (AMD EPYC, Intel Xeon).", "optB88-vdW single point on a slab in our DFT code, with a search for lower electronic states, 2 runs (64 to 67 atoms): 56 to 75 s each on 16 vCPUs (AMD EPYC).", "RPBE single point on a slab in our DFT code, with a search for lower electronic states, 2 runs (64 to 67 atoms): 36 to 37 s each on 16 vCPUs (AMD EPYC).", "searches for saddles and their ends with a learned potential, and not DFT (67 atoms): 5 s on one shared H100.", "rev-vdW-DF2 force constants of an adsorbate by finite differences in our DFT code (67 atoms): 542 s on 16 vCPUs (AMD EPYC)."]}